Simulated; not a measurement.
{"formula": "C18H32MnN2O8P2", "space_group": "P-1", "property": "band gap", "method": {"name": "HSE06, without phonons or spin–orbit coupling", "program": "dft", "known_error": "In our tests on eight chalcogenides of divalent manganese, HSE06 missed the measured gap by 0.3 eV on average, and was about 1 eV too narrow in the one oxide."}, "notes": ["The least direct gap is taken within one spin.", "Coordinates of k are in the reciprocal axes of the conventional cell.", "The remaining notes are on the crystal's structure and ground state.", "r²SCAN+rVV10 can choose the wrong magnetic order, or give one to a crystal that really has none."], "caution": "The crystal's structure or ground state is in some doubt; see the notes after the results.", "structure": {"cell": {"a": 6.561, "b": 8.665, "c": 10.166, "alpha": 78.41, "beta": 84.64, "gamma": 80.74}, "sites": [["N", "2i", 0.1971, 0.9823, 0.8096], ["H", "2i", 0.0271, 0.0884, 0.2838], ["H", "2i", 0.0227, 0.5227, 0.8123], ["H", "2i", 0.032, 0.5389, 0.636], ["H", "2i", 0.0251, 0.2871, 0.0374], ["H", "2i", 0.0766, 0.349, 0.7416], ["H", "2i", 0.1712, 0.9213, 0.4972], ["H", "2i", 0.1885, 0.7221, 0.3866], ["H", "2i", 0.2587, 0.2479, -0.0084], ["H", "2i", 0.2699, 0.5279, 0.4763], ["H", "2i", 0.3184, 0.5113, 0.9571], ["H", "2i", 0.3126, 0.2975, 0.3676], ["H", "2i", 0.3453, 0.3167, 0.191], ["H", "2i", 0.3373, 0.9379, 0.32], ["H", "2i", 0.4465, 0.0466, 0.8857], ["H", "2i", 0.4527, 0.6357, 0.3747], ["H", "2i", 0.5337, 0.3715, 0.2802], ["Mn", "1a", 0, 0, 0], ["C", "2i", 0.0152, 0.5327, 0.2679], ["C", "2i", 0.1256, 0.9476, 0.7015], ["C", "2i", 0.2385, 0.9533, 0.5792], ["C", "2i", 0.2475, 0.5397, 0.2642], ["C", "2i", 0.2932, 0.6115, 0.3821], ["C", "2i", 0.3681, 0.3718, 0.2751], ["C", "2i", 0.3879, 0.021, 0.7974], ["C", "2i", 0.4371, 0.9966, 0.5644], ["C", "2i", 0.4891, 0.9703, 0.3213], ["P", "2i", 0.3278, 0.6655, 0.1075], ["O", "2i", 0.1407, 0.2002, 0.0419], ["O", "2i", 0.2296, 0.8354, 0.1074], ["O", "2i", 0.2325, 0.6062, 0.9908], ["O", "2i", 0.4377, 0.3612, 0.9116]], "relaxed_in": "r²SCAN+rVV10", "starting_structure": "a measured one from the Crystallography Open Database"}, "values": {"band_gap_eV": 2.38, "gap_type": "between opposite spins", "valence_top_at": "zone-boundary point k = (0, 0, 0.5)", "conduction_bottom_at": "zone-boundary point k = (0.5, 0, 0)", "least_direct_gap_eV": 2.43, "least_direct_gap_at": "zone-boundary point k = (0.5, 0.5, 0.5)"}, "ground_state": {"method": "r²SCAN+rVV10", "program": "dft", "energy_above_hull_meV_per_atom": 115, "band_gap_eV": 0.79, "magnetic_order": "ferromagnetic", "kind_of_order_is_decided_in_this_method": false}, "notes_on_the_results": {"notes": ["The valence top is in the majority spin, and the conduction bottom in the other.", "The remaining notes are on the crystal's structure and ground state.", "Its volume ends 7% smaller than in the measured structure from which it began. The calculation leaves out thermal and zero-point expansion.", "The magnetic order is undecided, since the lowest states are too close to rank with confidence."]}, "run_times": {"this_property": ["HSE06 single point with band energies (63 atoms, 18 k-points, bands at 8 k-points, spin-polarised): 75 s on 32 vCPUs (AMD EPYC)."]}}